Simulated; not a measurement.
{"series": "Defects between the atoms in BAs, at a charge of −1, as scatterers of heat", "what_changes": "the guest", "about": "These values are gathered from the members' own records, and the series may have further members that aren't given here. A pair of members is compared in the methods that have both. The methods disagree on it if two put it in opposite orders, each by more than any stated margin, and it's otherwise too close to tell if one is within that margin. Signs are counted likewise. A percentage is null where the mean size is within the margin. Agreement between methods doesn't show that they're right.", "quantities": [{"quantity": "the thermal resistivity that 1e20 defects per cm³ add at 300 K, in m K/kW", "methods_and_checks": ["Each value is from VASP's force constants in that method, our T-matrix for one defect, and phono3py's Boltzmann equation, with our own sum over the three lowest branches. HSE06 and PBEsol take part of their force constants from r²SCAN, so the three aren't independent. Scattering by free carriers is left out, and for dopants that give them the measured added resistivity is typically four times r²SCAN's. For other impurities r²SCAN's is typically off by a factor of 1.6, either way. Both missed our pass mark of 1.5. Defects nearly always lower the conductivity, so the tally of signs says little here."], "members": [{"member": "H", "r²SCAN": 4.65, "HSE06": 4.5, "PBEsol": 4.59}, {"member": "N", "note": "It's rough in r²SCAN, for a reason that its own record gives.", "r²SCAN": 4.4}, {"member": "F", "r²SCAN": 2.93, "HSE06": 2.74, "PBEsol": 3.05}, {"member": "P", "r²SCAN": 7.74, "HSE06": 7.2, "PBEsol": 7.86}], "agreement": {"all methods": {"on_each_member's_sign": {"agree": 3, "disagree": 0}, "on_each_pair's_order": {"agree": 3, "disagree": 0}}, "HSE06 against r²SCAN": {"on_each_member's_sign": {"agree": 3, "disagree": 0}, "on_each_pair's_order": {"agree": 3, "disagree": 0}, "mean_difference": -0.293, "mean_absolute_difference_as_percent_of_the_mean_size": 5.7, "mean_absolute_difference_in_changes_between_members_as_percent_of_their_mean_size": 8.1}, "PBEsol against r²SCAN": {"on_each_member's_sign": {"agree": 3, "disagree": 0}, "on_each_pair's_order": {"agree": 3, "disagree": 0}, "mean_difference": 0.06, "mean_absolute_difference_as_percent_of_the_mean_size": 2.0, "mean_absolute_difference_in_changes_between_members_as_percent_of_their_mean_size": 3.7}}}, {"quantity": "the fall in the conductivity, as a mean over directions, at 300 K with 1e20 defects per cm³, in per cent", "methods_and_checks": ["Each value is from VASP's force constants in that method, our T-matrix for one defect, and phono3py's Boltzmann equation, with our own sum over the three lowest branches. HSE06 and PBEsol take part of their force constants from r²SCAN, so the three aren't independent. Scattering by free carriers is left out, and for dopants that give them the measured added resistivity is typically four times r²SCAN's. For other impurities r²SCAN's is typically off by a factor of 1.6, either way. Both missed our pass mark of 1.5. Defects nearly always lower the conductivity, so the tally of signs says little here."], "members": [{"member": "H", "r²SCAN": 87.0, "HSE06": 87.9, "PBEsol": 85.1}, {"member": "N", "note": "It's rough in r²SCAN, for a reason that its own record gives.", "r²SCAN": 86.4}, {"member": "F", "r²SCAN": 80.9, "HSE06": 81.6, "PBEsol": 79.2}, {"member": "P", "r²SCAN": 91.8, "HSE06": 92.1, "PBEsol": 90.7}], "agreement": {"margin": 1.0, "all methods": {"on_each_member's_sign": {"agree": 3, "disagree": 0}, "on_each_pair's_order": {"agree": 3, "disagree": 0}}, "HSE06 against r²SCAN": {"on_each_member's_sign": {"agree": 3, "disagree": 0}, "on_each_pair's_order": {"agree": 3, "disagree": 0}, "mean_difference": 0.633, "mean_absolute_difference_as_percent_of_the_mean_size": 0.7, "mean_absolute_difference_in_changes_between_members_as_percent_of_their_mean_size": 5.5}, "PBEsol against r²SCAN": {"on_each_member's_sign": {"agree": 3, "disagree": 0}, "on_each_pair's_order": {"agree": 3, "disagree": 0}, "mean_difference": -1.57, "mean_absolute_difference_as_percent_of_the_mean_size": 1.8, "mean_absolute_difference_in_changes_between_members_as_percent_of_their_mean_size": 7.3}}}]}